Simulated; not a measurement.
{"step": "HfHN* → HfH* + N*", "face": "HfN(100)", "about": "Part of a network of reactions for the thermal atomic layer deposition of HfN on itself. The slab was cut from the crystal at rev-vdW-DF2's lattice (a = 4.529 Å), and is 6.9 Å thick, with its lowest 50% of atoms held and Hf and N outermost. In rev-vdW-DF2 it had the lowest surface energy of 6 endings with the film's own formula, of 6 low-index faces that aren't polar, each in its smallest cell. In rev-vdW-DF2's tests of this slab with Cl, CO and an adatom, a finer k-mesh than the energies' moved an energy of adsorption by up to 0.02 eV (1.1%), a wider cell (where the site was the same) by 0.01 eV (0.6%), and more held layers by 0.07 eV (3.0%), where the percentages are of those energies' mean size. Its low work function can bring the program's warning of density in the vacuum, but 7.5 Å more vacuum moved the energies of NH₃, NH₂ and Br by at most 0.001 eV (0.1% of their binding). Vibrations are taken on a rigid slab, so by the reduced mass the stretch of a bond to one of its N, other than H's, can be a quarter or more too low.", "method": "Plane-wave PAW DFT in our DFT code. rev-vdW-DF2 made the structures and vibrations, from starts that learned potentials proposed, and r²SCAN+rVV10, optB88-vdW and RPBE are single points on those structures. optB88-vdW is close kin to rev-vdW-DF2, so their agreement shows little, and RPBE has no dispersion, so it binds large fragments too weakly. A star marks what is adsorbed. Each fragment is alone in its cell on a clean face, where a film that grows is crowded and rough. Energies are electronic, with no zero-point energy unless they say so. The slab is Hf40N40, with its lowest 40 atoms held, in a cell of 1.03 nm² by 22.5 Å, with a dipole correction. Its k-mesh is 2×2 shifted for structures and 3×3 for energies, which are extrapolated from a Gaussian smearing of 0.2 eV. Each energy had a search for lower electronic states. rev-vdW-DF2's also tested for a magnet, and the other methods have spin only where it found one. Wavenumbers are with the slab held still, so by the reduced mass the stretch of a bond to one of its atoms is too low, by up to about half where that atom is much the lighter. Reactants and products are each at their lowest found, and apart, from runs that aren't among those timed here. Atoms count as bonded within 1.22 times the sum of their covalent radii plus 0.1 Å, and hollows of different stacking aren't told apart.", "search": "The learned potential PET-MAD began 18 scans and 40 guesses with the bonds half made, and refined the lowest, which it also tried at 24 other places. Another learned potential climbed from 32 copies of the lowest tops. DFT tried 2 of the lowest paths, and a lower one may exist. Moves between sites and conformers are taken to be faster than the step. One calculator jumped between all these structures, which is the likely cause of any warning on its trajectory's energy.", "known_errors": ["Against 15 barriers of small molecules on Ru, Rh, Ir and NiAl, derived from measurements (three are those of functionals that match molecular beams, one of them RPBE), the mean absolute error was 0.41 eV (46% of the mean size) in rev-vdW-DF2, 0.50 (55%) in r²SCAN+rVV10, 0.35 (39%) in optB88-vdW and 0.16 (18%) in RPBE. On average rev-vdW-DF2 put the 7 from the gas 0.56 eV (77%) too low, the 5 splittings on the surface 0.29 eV (31%) too low and the 3 recombinations 0.28 eV (22%) too high. In rev-vdW-DF2, 29 differences between them of over 0.2 eV (0.87 on average) were 58% off, and 86% had the right sign. So rev-vdW-DF2 missed our pass mark (0.2 eV and 25%, with differences under 50% off and 85% right in sign). RPBE met it. Trends between faces are barely tested. No measured case had a halogen, a precursor or a large ligand, or was on Mo or a silicide.", "In all 26 whole reactions that were checked against tabulated enthalpies (of metal halides, carbonyls and RuO₄), all four methods put the way from the gaseous precursor to the film too far uphill, by a mean 1.6 to 1.9 eV a molecule (47% to 57% of the mean size). Their spread doesn't show this error, and how it's shared among the steps is unknown.", "A random 162 steps were searched again on PET-MAD alone, about three times as hard and from another seed. In rev-vdW-DF2 its top was over 0.1 eV lower (about 14% of a typical barrier) in 24, and that much higher in 11. Only 10 of the lower ones were converged saddles that lead to the products, and those were at most 0.5 eV lower.", "As a test of the program alone, VASP made r²SCAN+rVV10 single points on the same structures for 1099 steps of smaller fragments without spin. Its barriers differed from our DFT code's by a mean 0.004 eV (0.6% of their mean size), and by at most 0.03."], "outcome": "The top is a saddle that was converged on DFT's forces, with a negative curvature along its mode. DFT relaxations from its two sides gave the structures before and after it. Those could stop at 0.05 eV/Å, so either may be a shelf and no true minimum.", "top_above_the_reactants_eV": {"rev-vdW-DF2": 2.8, "r²SCAN+rVV10": 2.92, "optB88-vdW": 2.75, "RPBE": 2.86, "range": "0.17 eV, 6% of their mean size (0.17 eV without RPBE)"}, "reaction_energy_eV": {"rev-vdW-DF2": 2.87, "r²SCAN+rVV10": 2.81, "optB88-vdW": 2.8, "RPBE": 2.86, "range": "0.07 eV, 2% of their mean size (0.07 eV without RPBE)", "signs": "agree"}, "rates": {"about": "By transition-state theory, at kT/h over the highest in free energy of the top and the two sides, with no tunnelling, diffusion or count of equivalent paths. Where two fragments meet, a constant is per site, and is to be multiplied by both coverages. The adsorbate's atoms vibrate harmonically on a rigid slab, with imaginary modes and those under 50 cm⁻¹ raised to that, which understates the entropy of what is loosely bound.", "°C": [200, 300, 400], "forward": {"rev-vdW-DF2_zero_point_change_to_the_top_eV": -0.01, "rev-vdW-DF2_prefactor_over_the_top_at_300_°C_per_s": "1.6e+12", "log10_rate_constant_per_s": {"rev-vdW-DF2": [-17.7, -12.3, -8.6], "r²SCAN+rVV10": [-18.8, -13.4, -9.6], "optB88-vdW": [-17.0, -11.9, -8.3], "RPBE": [-18.2, -12.8, -9.1], "range": [1.8, 1.5, 1.3], "range_without_RPBE": [1.8, 1.5, 1.3]}}, "backward": {"rev-vdW-DF2_zero_point_change_to_the_top_eV": -0.01, "rev-vdW-DF2_prefactor_over_the_top_at_300_°C_per_s": "2.0e+12", "log10_rate_constant_per_s": {"rev-vdW-DF2": [13.0, 13.0, 12.9], "r²SCAN+rVV10": [11.1, 11.4, 11.5], "optB88-vdW": [12.9, 12.8, 12.8], "RPBE": [12.4, 12.4, 12.4], "range": [1.9, 1.6, 1.4], "range_without_RPBE": [1.9, 1.6, 1.4]}}}, "in_rev-vdW-DF2": {"apart": {"HfHN*": "Hf to 4 Hf and 1 N; H to 1 Hf; N to 1 Hf", "HfH*": "Hf to 4 Hf and 1 N; H to 1 Hf", "N*": "N to 2 Hf"}, "along_the_path": {"before": {"eV_against_the_top_on_the_structures_mesh": -2.77, "parting_Hf1–N3_Å": 1.92, "bonded": "Hf to 4 Hf and 1 N; H to 1 Hf; N to 1 Hf"}, "top": {"eV_against_the_top_on_the_structures_mesh": 0.0, "parting_Hf1–N3_Å": 3.16, "bonded": "Hf to 4 Hf and 1 N; H to 1 Hf; N to 2 Hf"}, "after": {"eV_against_the_top_on_the_structures_mesh": 0.0, "parting_Hf1–N3_Å": 3.34, "bonded": "Hf to 4 Hf and 1 N; H to 1 Hf; N to 2 Hf"}}, "at_the_top": {"bonds_to_the_slab_Å": {"Hf1–N(s)": [2.08], "Hf1–Hf(s)": [2.92, 3.02, 3.18, 3.2], "H2–Hf(s)": [2.02], "N3–Hf(s)": [2.02, 2.05]}, "own_bonds_Å": {"Hf1–H2": 1.96}, "bader_charge_e": -1.24, "bader_charges_e": {"Hf1": 0.79, "H2": -0.62, "N3": -1.41}, "work_function_eV": {"clean": 2.87, "with_it": 3.29}, "d_band_centre_of_the_bonded_atoms_when_clean_eV": 1.44, "largest_move_of_a_slab_atom_Å": 0.52, "wavenumbers_cm-1": "61 80 154 278 388 532 574 1057 1339", "structure_Å": "Hf1 0.00 0.00 2.02; H2 -0.74 -1.81 1.98; N3 0.60 3.08 1.63; Hf(s) -0.90 -2.30 0.02; Hf(s) 1.15 1.88 0.10; Hf(s) -2.01 0.82 -0.08; Hf(s) 2.17 -1.19 0.00; N(s) 0.08 -0.19 -0.04; Hf(s) 0.16 4.59 0.31"}}, "notes": ["In rev-vdW-DF2, optB88-vdW the top lies below the reactants or the products, so the barrier is only the rise to the higher of those."], "doubts": ["Some of these results are doubtful; see the notes after them."], "notes_on_the_results": {"doubts": ["On a rigid slab the saddle has no imaginary mode, so its lowest one is left out of the rates."]}, "run_times": ["a search for a fragment's poses with the learned potential PET-MAD (83 atoms): 165 s on 16 vCPUs (Intel Xeon).", "a search for a step's saddles with the learned potential PET-MAD (83 atoms): 563 s on 16 vCPUs (Intel Xeon).", "rev-vdW-DF2 search for a saddle and its ends in our DFT code, with the learned potential PET-MAD choosing the steps (83 atoms): 1,403 s on 16 vCPUs (Intel Xeon).", "rev-vdW-DF2 relaxation of a slab in our DFT code (80 atoms): 41 s on 16 vCPUs (AMD EPYC).", "rev-vdW-DF2 single point on a slab in our DFT code, with a search for lower electronic states, 3 runs (80 to 83 atoms): 29 to 457 s each on 16 vCPUs (AMD EPYC).", "r²SCAN+rVV10 single point on a slab in our DFT code, with a search for lower electronic states, 2 runs (80 to 83 atoms): 233 to 399 s each on 16 vCPUs (Intel Xeon).", "optB88-vdW single point on a slab in our DFT code, with a search for lower electronic states, 2 runs (80 to 83 atoms): 116 to 164 s each on 16 vCPUs (Intel Xeon).", "RPBE single point on a slab in our DFT code, with a search for lower electronic states, 2 runs (80 to 83 atoms): 51 to 107 s each on 16 vCPUs (AMD EPYC, Intel Xeon).", "searches for saddles and their ends with a learned potential, and not DFT (83 atoms): 25 s on one shared H100.", "rev-vdW-DF2 force constants of an adsorbate by finite differences in our DFT code (83 atoms): 259 s on 16 vCPUs (AMD EPYC)."]}